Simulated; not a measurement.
{"formula": "SrGa2Br6", "space_group": "R3", "property": "spin–orbit splittings at the band edges", "method": {"name": "r²SCAN with spin–orbit coupling", "program": "dft", "known_error": "In our tests on 11 semiconductors with no atom heavier than tellurium, r²SCAN's split-off energies were typically 5% under the measured ones (in Carrier and Wei, arXiv:cond-mat/0403409), while its gaps are usually too narrow, and its spin splittings have had only one test against measurement (Sakano et al., arXiv:1205.3005)."}, "notes": ["The bands, and so the gap, were made self-consistent with spin–orbit coupling, with no atom moved.", "Coordinates of k are in the reciprocal axes of the conventional cell.", "The remaining notes are on the crystal's structure and ground state.", "The gap of a halide in r²SCAN+rVV10 is typically 25 to 35% too narrow, by our tests."], "values": {"r²SCAN_gap_without_the_coupling_eV": 3.61, "r²SCAN_gap_with_the_coupling_eV": 3.58, "valence_top_at": "near k = (0, 0.28, 1.39)", "conduction_bottom_at": "zone-boundary point k = (0, 0, 1.5)", "valence_spin_splitting_meV": 20, "conduction_spin_splitting_meV": 0, "conduction_spin_splitting_coefficient_α_eV_Å": "under 0.05"}, "structure": {"cell": {"a": 6.894, "c": 21.972}, "sites": [["Sr", "3a", 0, 0, 0], ["Ga", "3a", 0, 0, 0.2785], ["Ga", "3a", 0, 0, 0.387], ["Br", "9b", 0.0105, 0.3418, 0.0929], ["Br", "9b", 0.0126, 0.6732, 0.9061]], "relaxed_in": "r²SCAN+rVV10", "starting_structure": "a calculated one from the Open Quantum Materials Database"}, "ground_state": {"method": "r²SCAN+rVV10", "program": "dft", "energy_above_hull_meV_per_atom": 16, "magnetic_order": "none"}, "notes_on_the_results": {"notes": ["Without the coupling, neither edge is a threefold level that lies clear of the other bands, so no split-off energy is given.", "Spins at the valence edge: the band's two branches lie 20 meV apart. The edge is a valley away from the k-points at which time reversal makes them meet, so it has no linear coefficient. Of such points the band comes nearest to the edge at the zone-boundary point k = (0, 0.5, 1), 15 meV lower, near which its branches part by 2αk, with α of 0.08 eV Å roughly along [2 3 0], under 0.05 roughly along [3 0 −1], and next to nothing at right angles to both.", "Spins at the conduction edge: the band's two branches lie within 1 meV of each other. Near the zone-boundary point k = (0, 0, 1.5) they have no splitting that is linear in k, or one with a coefficient under 0.05 eV Å. The fit gives about 0.015, which is too small to be resolved here."]}, "run_times": {"this_property": ["r²SCAN single point, 2 runs (9 atoms): 8 s (50 k-points) and 8 s (196 k-points) on 4 vCPUs (AMD EPYC).", "r²SCAN single point with band energies, 2 runs (9 atoms, 50 k-points): 8 s (bands at 19 k-points) and 46 s (bands at 51 k-points) on 4 vCPUs (AMD EPYC).", "r²SCAN+SOC single point with band energies (9 atoms, 50 k-points, with a search for the band edges over many further k-points): 30 s on 16 vCPUs (AMD EPYC).", "Together these used 13 vCPU-minutes."]}}